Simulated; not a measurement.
{"formula": "HfTi2Sn", "space_group": "P4/mmm", "property": "optical response and colour of a metal", "method": {"name": "r²SCAN", "program": "dft", "known_error": "In our tests on 21 metals, its reflectance near 633 nm missed the measured one by 4 percentage points in the median, but by 19 to 28 in copper, TiN and AuAl₂, and in an earlier test by 38 in VN."}, "notes": ["The spectrum is that of independent particles, without local fields or spin–orbit coupling. The free electrons' damping isn't calculated, but taken as 0.1 eV. The transitions between bands are smeared by 0.1 eV, and their lifetimes, which would smooth peaks and dips, are left out.", "A reflectance is a flat surface's at normal incidence, and the colour is that of its mirror reflection in daylight. They and ε are means over polarisations. The film is free-standing and has that mean ε, and the sunlight is AM1.5G. The sphere is far smaller than the wavelength, and a value for a range is a mean over photon energy. The dip is the lowest clear local minimum from 390 to 750 nm, and its place is only rough.", "These are the figures of the magnetic order that is given, and can change much with that order. The plasma energy and colour can be far off if the moments are false.", "The lowest plasmon is taken as the first energy at which ε₁ rises through zero with an ε₂ under 2, or under 5 if that zero is sharp. The strongest peak of energy loss can lie far higher. Over 8 eV ε₁ often grazes zero, so the plasmon can be many eV wide, and another zero could have counted. Its energy hasn't been tested against measurement.", "The remaining notes are on the crystal's structure and ground state.", "r²SCAN can give a metal moments that are too large, or that the real one lacks, and can choose the wrong order."], "structure": {"cell": {"a": 4.427, "c": 3.928}, "sites": [["Hf", "1a", 0, 0, 0], ["Ti", "2e", 0, 0.5, 0.5], ["Sn", "1c", 0.5, 0.5, 0]], "relaxed_in": "r²SCAN", "starting_structure": "a calculated one from the Alexandria database"}, "values": {"unscreened_plasma_energy_of_free_electrons_eV": 2.83, "least_unscreened_plasma_energy_over_polarisations_eV": 2.72, "polarisation_of_plasmon_and_onset": "none, as they are those of the mean ε", "lowest_plasmon_eV": 17.24, "interband_onset_eV": null, "reflectance_percent": {"450 nm": 46, "550 nm": 50, "633 nm": 55, "650 nm": 57}, "permittivity_at_633_nm": {"ε1": -1.4, "ε2": 20}, "dip_in_reflectance": {"wavelength_nm": 480, "reflectance_percent": 44}, "interband_ε2": {"0.5 eV": 42, "0.75 eV": 39, "1 eV": 35, "1.25 eV": 28, "1.5 eV": 21, "2 eV": 19, "3 eV": 15, "5 eV": 10}, "plasmonic_quality_−ε1/ε2_at_633_nm": 0.07, "colour_CIELAB": {"L*": 76, "a*": 3, "b*": 4, "C*": 5}, "sunlight_absorbed_by_an_opaque_piece_percent": 45, "daylight_through_a_10_nm_film_percent": 27, "width_of_hyperbolic_range_eV": 0.0, "absorption_of_a_small_sphere_in_water_um2_per_um3": {"400 to 700 nm": 15, "700 to 1350 nm": 5.1}, "mean_interband_ε2_from_800_to_2500_nm": 33}, "ground_state": {"method": "r²SCAN", "program": "dft", "energy_above_hull_meV_per_atom": 41, "magnetic_order": "antiferromagnetic"}, "notes_on_the_results": {"notes": ["The free electrons' plasma energy is 2.83 eV (2.9 across c and 2.7 along c). The mean ε₁ first rises through zero at 0.59 eV, but with an ε₂ of 47 that is too damped to count as a plasmon. The lowest zero that is sharp, or has little loss, is the plasmon at 17.24 eV.", "Up to 8 eV, the mean ε₂ of the transitions between bands has a local peak of 11 at 5.8 eV. It is already over 1 at 0.3 eV, the lowest energy that is looked at, so no onset is given. A clear window, in which it stays under 1 just above the plasmon, is looked for only where the plasmon lies under 5 eV.", "Between 0.5 and 5 eV, a small sphere of it in water absorbs with its most prominent peak at 4.60 eV, where its cross-section for each volume is 51 μm² per μm³ and ε is −0.63 + 7.3i for the polarisation that absorbs most. The sphere's plasmon needs ε₁ near −3.5 and a small ε₂.", "From 4.99 eV to 5.82 eV, ε₁ is negative for one polarisation and positive for another, and that is the widest of several such stretches. But to count as hyperbolic it has to be larger in size than ε₂ in both, and no such range is 0.05 eV wide. Within that stretch it comes nearest at 5.16 eV, where ε is 2.1 + 8.6i across c and −2.5 + 12i along c.", "The remaining notes are on the crystal's structure and ground state.", "Another structure of this formula, one from Alexandria in space group Cmcm, lies 30 meV per atom below the crystal."]}, "run_times": {"this_property": ["r²SCAN single point with independent-particle optics (8 atoms, 576 k-points, 141 bands, k·p interpolation between the k-points, spin-polarised): 4.3 min on 4 vCPUs (Intel Xeon)."]}}